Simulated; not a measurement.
{"formula": "Ti4AuGaN2", "space_group": "P-6m2", "property": "Mössbauer parameters", "of": {"nucleus": "197Au"}, "method": {"name": "r²SCAN", "program": "dft", "known_error": "Those of linear gold(I) were 11 to 38% too small, and those of square-planar gold(III) up to 1.9 mm/s off, most of all where the measured one is near zero."}, "notes": ["Spin–orbit coupling is left out, which can move the gradients at and beside Au. In our tests it moved some heavy elements' by next to nothing, and Bi's in Bi₂Se₃ by over half.", "The line was fitted to shifts from −1.47 to +2.45 mm/s, so one outside that range may be further off."], "values": {"sites": {"Au": {"isomer_shift_mm_per_s": null, "quadrupole_splitting_mm_per_s": -3.87, "Vzz_1e21_V_per_m2": -36.5, "asymmetry": 0, "Vzz_axis": "along c"}}}, "structure": {"cell": {"a": 3.011, "c": 13.362}, "sites": [["Ti", "2g", 0, 0, 0.3388], ["Ti", "2h", "1/3", "2/3", 0.1683], ["Au", "1a", 0, 0, 0], ["Ga", "1d", "1/3", "2/3", 0.5], ["N", "2i", "2/3", "1/3", 0.2527]], "relaxed_in": "r²SCAN", "starting_structure": "a calculated one from the Open Quantum Materials Database"}, "ground_state": {"method": "r²SCAN", "program": "dft", "energy_above_hull_meV_per_atom": 18, "magnetic_order": "none"}, "notes_on_the_results": {"notes": ["The parameters are for atoms at rest. Velocities are for the γ ray of 77.3 keV. The splitting has the sign of eQVzz, for the ground level's tabulated quadrupole moment Q of +547 mb (Stone, IAEA, INDC(NDS)-0833, 2021).", "At Au the isomer shift comes out as +3.51 mm/s.", "By Löwdin's projections in the DFT code, Au's d orbitals hold 9.59 electrons, and dxy + dx²−y² − (dxz + dyz)/2 − dz² is +0.08, with z along the axis of Vzz. These counts move charge from anions to cations, so they compare only between sites with like neighbours, and to about 0.03 electron. A positive imbalance makes Vzz more positive, but uneven p orbitals, which aren't counted, often outweigh it.", "The isomer shift is against a source in Pt, from the density at the nucleus by a straight line that is fitted to the measured shifts of 12 sites. It misses those by nearly a fifth of their range, so the shift isn't given as a value."]}, "run_times": {"this_property": ["r²SCAN single point with electric field gradients (8 atoms, 4,374 k-points): 68 s on 4 vCPUs (Intel Xeon).", "r²SCAN single point with electric field gradients on a coarser k-mesh as a check (8 atoms, 2,205 k-points): 26 s on 4 vCPUs (Intel Xeon).", "r²SCAN single point (8 atoms, 1,024 k-points): 21 s on 4 vCPUs (AMD EPYC).", "Together these used 7.7 vCPU-minutes."]}}